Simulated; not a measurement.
{"formula": "Cd2P6O17", "space_group": "P2_1/c", "property": "point defect", "of": {"defect": "O vacancy", "site": ["O", "2a", 0, 0, 0]}, "method": {"name": "r²SCAN supercell at one k-point, searched from several starting structures in PBEsol, corrected for its size, and set against HSE06's band edges", "program": "VASP 6.6.1, with our DFT code for the band edges and the permittivity, and pydefect 0.10.1 for the correction", "known_error": "Seven anion vacancies' levels were 0.6 eV from measured ones on average; formation energies were 0.5 eV off for Schottky and Frenkel pairs, nearly all in halides, and a like calculation of neutral oxygen vacancies was 0.8 eV off."}, "notes": ["The remaining notes are on the crystal's structure and ground state.", "The gap in r²SCAN is typically 20 to 30% too narrow, by our tests."], "caution": "Some of these results are doubtful; see the notes after them.", "values": {"host_band_gap_eV": 6.45, "stable_charges": [2, 0], "further_charges_may_be_stable": true, "transition_levels": [{"charges": "+2/0", "above_valence_band_eV": 2.75, "below_conduction_band_eV": 3.69}], "formation_energy_with_fermi_level_at_valence_band_top_eV": {"+2": -4.59, "0": 0.91}, "formation_energy_with_fermi_level_in_mid_gap_eV": 0.91, "growth_for_these_energies": {"favours_the_defect": "most", "chemical_potentials_from_elements_at_0_K_eV": {"O": -2.99}, "in_equilibrium_with": ["elemental P", "solid CdP₂O₆ from the Materials Project", "solid CdP₄O₁₁ from the Materials Project"]}, "opposite_growth": {"chemical_potentials_from_elements_at_0_K_eV": {"O": -1.1}, "in_equilibrium_with": ["O₂ gas at 1000 K and 1 bar"], "adds_to_formation_energy_eV": 1.89}}, "structure": {"cell": {"a": 5.518, "b": 18.145, "c": 7.64, "beta": 111.66}, "sites": [["Cd", "4e", 0.4042, 0.0722, 0.6421], ["P", "4e", 0.0064, 0.0299, 0.1948], ["P", "4e", 0.2123, 0.6773, 0.0269], ["P", "4e", 0.2354, 0.6689, 0.4216], ["O", "2a", 0, 0, 0], ["O", "4e", 0.0115, 0.1178, 0.1578], ["O", "4e", 0.0136, 0.1275, 0.5345], ["O", "4e", 0.1019, 0.7402, 0.4605], ["O", "4e", 0.2392, 0.5117, 0.279], ["O", "4e", 0.2654, 0.0113, 0.3423], ["O", "4e", 0.3228, 0.6875, 0.2538], ["O", "4e", 0.442, 0.6651, 0.9751], ["O", "4e", 0.4503, 0.6396, 0.5841]], "relaxed_in": "r²SCAN", "starting_structure": "a measured one from the Crystallography Open Database"}, "ground_state": {"method": "r²SCAN", "program": "our DFT code", "energy_above_hull_meV_per_atom": 2, "magnetic_order": "none"}, "notes_on_the_results": {"notes": ["By its imaginary polar vibration the perfect crystal would distort at 0 K, and these numbers are for the undistorted form.", "Charges from +2 to 0 were calculated, in a supercell of 150 atoms whose images lie 10.9 Å apart. There, at one mean-value k-point, away from Γ, VASP relaxed ten defect structures with PBEsol, and then, with r²SCAN, the best at each charge that the defect held. A relaxation stops, often at its first step in the second functional, once it is predicted to gain under 4 meV more in the first or 8 meV in the second, and that gain is counted. One that runs out of steps may have up to 50 meV left. The size correction (after Kumagai and Oba) uses a static permittivity taken as 4.6 to 8.6 by axis. In our DFT code's perturbation theory with r²SCAN a polar vibration is imaginary, at 31i cm⁻¹, so the crystal has no static permittivity of its own, and that vibration is taken as real and very soft. Of three sites it is on the one that is lowest at a charge of +2, by 1.43 and 3.27 eV in PBEsol. Its other charges were started only there, and on another site its levels may differ. Of the nine sites that O has, only three were calculated.", "Aligned by the mean electrostatic potential, HSE06's valence-band top lies 0.85 eV below r²SCAN's, and its conduction-band bottom 0.38 eV above r²SCAN's, whose gap is 5.21 eV with the supercell's settings. Unless it is said below, a deep level stays put while those edges move, so its depth changes by that edge's shift.", "The level (+2/0) takes more than one electron at once (negative U), and there the charge +1 lies 1.88 eV higher.", "At a charge of +2, one P atom nearby moves 1.0 Å away from the site, and then has 4 O at 1.47 to 1.68 Å, while one other P atom moves 1.0 Å away from the site. At a charge of 0, its 2 nearest P (at first 1.57 Å away) move about 0.45 Å inwards.", "These energies put the crystal 2 meV per atom above its competing phases of other formulas, which is within the functional's error, so it is taken as level with them, which narrows the chemical potentials' range or fixes them.", "No run was made at a negative charge, since the search stops where PBEsol shows no level of the defect's own for more electrons, so such a state isn't ruled out.", "With the Fermi level at the valence-band top, the formation energy is 0.04 eV at a charge of +1. By these runs that charge is never stable.", "O₂ is taken as no richer than at 1000 K and 1 bar, and all else is at 0 K. With the Fermi level less than 2.30 eV above the valence-band top its energy is below zero, so it would form until it had pushed the Fermi level back.", "Only the nearest neighbours are listed, so longer bonds may be left out. HSE06 often makes so wide a gap too narrow, by a few tenths of an eV or, in the widest, by over 2 eV, so levels may lie further from one edge or both than is given, and one just inside the true gap may be missed. The edges' error also passes into the formation energies of charged states, and of those with a shallow or localised carrier."]}, "run_times": {"this_property": ["Our DFT code, r²SCAN single point (50 atoms, 16 k-points): 8 s on 16 vCPUs (AMD EPYC).", "Our DFT code, HSE06 single point with band energies (50 atoms, 10 k-points, bands at 3 k-points): 4.5 min on 32 vCPUs (Intel Xeon).", "Our DFT code, r²SCAN single point with band energies (50 atoms, 24 k-points, bands at 4 k-points): 15 s on 16 vCPUs (AMD EPYC).", "Our DFT code, r²SCAN DFPT Γ-point phonons, permittivity and Born charges with their ground state (50 atoms, 16 k-points, further k-points of its own for the field's response): 6.1 min on 16 vCPUs (Intel Xeon).", "pydefect, finite-size charge corrections, 8 runs: 2 to 5 s each on 4 vCPUs, summing to 28 s.", "Its runs, timed or not, include those on the perfect crystal, and any on an element, but not those behind its hull of competing phases."]}}